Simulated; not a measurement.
{"formula": "SnSe", "space_group": "Pnma", "property": "the elastic constants, and the bulk, shear and Young's moduli", "method": {"name": "small strains, starting from the crystal as relaxed in PBE", "program": "our DFT code", "run_in": "PBE", "as_run": ["Our DFT code strained the relaxed crystal, in PBE."], "by_quantity": ["bulk modulus: PBE, Hill's mean"], "in_general": "The cell is strained slightly along each independent direction, its atoms are relaxed, and the elastic constants are read from the stresses, in the ground state's own method and magnetic order. The moduli are Hill's means for a dense polycrystal at 0 K. They say how a perfect crystal gives at first, and nothing of when it yields or breaks. Our DFT code, VASP or ABINIT gives the forces and stresses, and our own scripts fit the constants to them. Outside our DFT code they also relax the atoms, and they correct VASP's stress for its cutoff."}, "notes": ["Our DFT code strained the relaxed crystal, in PBE."], "structure": {"cell": {"a": 11.79, "b": 4.206, "c": 4.568}, "sites": [["Sn", "4c", 0.1214, 0.25, 0.1164], ["Se", "4c", 0.3548, 0.25, 0.0239]], "relaxed_in": "PBE", "starting_structure": "a calculated one from the Materials Project"}, "values": {"bulk_modulus_in_GPa": 23, "shear_modulus_in_GPa": 15, "Young's_modulus_in_GPa": 36}, "notes_on_the_results": {"notes": ["Elastic constants in GPa (atoms relaxed under strains of about 1%, x along a and y in the plane of a and b): C₁₁ = 39.5, C₁₂ = 6.8, C₁₃ = 11.4, C₂₂ = 63.9, C₂₃ = 26.2, C₃₃ = 28.3, C₄₄ = 28.2, C₅₅ = 14.4, C₆₆ = 11.5.", "A polycrystal, by Hill's mean: bulk modulus 23.1 GPa, shear modulus 14.6 GPa, Young's modulus 36.2 GPa, Poisson's ratio 0.24."]}, "run_times": {"this_calculation": ["Our DFT code, PBE relaxation in a fixed cell for the elastic constants, 7 runs (8 atoms, 240 k-points): from 7 s (3 steps) to 33 s (5 steps) on 16 vCPUs, summing to 2.6 min."]}}